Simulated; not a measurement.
{"formula": "Ca3Ge4", "space_group": "P6_3/m", "property": "point defect", "of": {"defect": "Sb on Ge's site", "site": ["Ge", "12i", 0.0897, 0.3462, 0.1049]}, "method": {"name": "r²SCAN supercell at one k-point, searched from several starting structures in PBEsol, corrected for its size, and set against HSE06's band edges", "program": "VASP 6.6.1, with our DFT code for the band edges and the permittivity, and pydefect 0.10.1 for the correction"}, "notes": ["Only the nearest neighbours are listed, so longer bonds may be left out."], "caution": "Some of these results are doubtful; see the notes after them.", "values": {"host_band_gap_eV": 0.7, "stable_charges": [1, 0], "transition_levels": [{"charges": "+1/0", "above_valence_band_eV": 0.69, "below_conduction_band_eV": 0.01, "kind": "shallow donor"}], "formation_energy_with_fermi_level_at_valence_band_top_eV": {"+1": 0.28, "0": 0.97}, "formation_energy_with_fermi_level_in_mid_gap_eV": 0.64, "growth_for_these_energies": {"favours_the_defect": "most", "chemical_potentials_from_elements_at_0_K_eV": {"Sb": -1.05, "Ge": -0.17}, "in_equilibrium_with": ["the phases into which the crystal would decompose, in its place", "solid CaGe from the Materials Project", "solid CaGe₂ from the Materials Project", "solid Ca₁₆Sb₁₁ from Alexandria"]}}, "structure": {"cell": {"a": 8.711, "c": 15.166}, "sites": [["Ca", "2a", 0, 0, 0.25], ["Ca", "2b", 0, 0, 0], ["Ca", "2c", "1/3", "2/3", 0.25], ["Ca", "12i", 0.0914, 0.4252, 0.5997], ["Ge", "2d", "2/3", "1/3", 0.25], ["Ge", "4f", "1/3", "2/3", 0.0526], ["Ge", "6h", 0.3697, 0.0563, 0.25], ["Ge", "12i", 0.0897, 0.3462, 0.1049]], "relaxed_in": "r²SCAN", "starting_structure": "a calculated one from the Materials Project"}, "ground_state": {"method": "r²SCAN", "program": "our DFT code", "energy_above_hull_meV_per_atom": 13, "magnetic_order": "none"}, "notes_on_the_results": {"notes": ["Charges from +1 to −1 were calculated, in a supercell of 126 atoms whose images lie 15.1 Å apart. There, at one mean-value k-point, away from Γ, VASP relaxed twelve defect structures with PBEsol, and then, with r²SCAN, the best at each charge that the defect held. A relaxation stops, often at its first step in the second functional, once it is predicted to gain under 4 meV more in the first or 8 meV in the second, and that gain is counted. One that runs out of steps may have up to 50 meV left. The size correction (after Kumagai and Oba) uses a static permittivity of 26 to 30 by axis, from our DFT code's perturbation theory with r²SCAN. That functional gives this crystal a direct gap of only 0.53 eV, so the permittivity is a rough one, from a coarse k-mesh that avoids the points of high symmetry. Of three sites it is on the one that is lowest at a charge of +1, by 0.43 and 0.55 eV in PBEsol. Its other charges were started only there, and on another site its levels may differ. Of the four sites that Ge has, only three were calculated.", "Aligned by the mean electrostatic potential, HSE06's valence-band top lies 0.10 eV below r²SCAN's, and its conduction-band bottom 0.12 eV above r²SCAN's, whose gap is 0.48 eV with the supercell's settings. Unless it is said below, a deep level stays put while those edges move, so its depth changes by that edge's shift.", "The level (+1/0) is shallow: no deeper state of its electron was found by a search that began in PBEsol, and a hydrogen-like model with a calculated band mass of 0.82 free-electron masses binds it by roughly 0.015 eV.", "At a charge of +1, it has 2 Ge at 2.66 to 2.83 Å and 3 Ca at 3.05 to 3.22 Å, where Ge had 2 Ge at 2.49 to 2.65 Å and 3 Ca at 2.98 to 3.14 Å.", "These energies put the crystal 13 meV per atom above its competing phases of other formulas, which is within the functional's error, so it is taken as level with them, which narrows the chemical potentials' range or fixes them.", "At a charge of −1 the extra electrons spread widely from each of the search's usual starting structures that settled in PBEsol, whose conduction band lies too low. So four distorted starting structures were relaxed again at a k-point where that band lies 0.17 eV higher. None gave a settled structure with those electrons localised in the gap. A DX centre isn't ruled out.", "The remaining notes are on the crystal's structure and ground state.", "Learned potentials relaxed some other structures of this formula and put them higher, and DFT didn't calculate them, so one may still be lower.", "In r²SCAN, a gap as narrow as this crystal's is often half the real one, or less."], "on_the_method": {"known_error": "Twenty donors' levels were 0.15 eV from measured ones on average, but the seven deeper than 0.1 eV were 0.4 off and the worst 1.4; formation energies were 0.5 eV off for Schottky and Frenkel pairs, nearly all in halides, and a like calculation of neutral oxygen vacancies was 0.8 eV off."}}, "run_times": {"this_property": ["Our DFT code, r²SCAN single point (42 atoms, 18 k-points): 36 s on 4 vCPUs (Intel Xeon).", "Our DFT code, HSE06 single point with band energies (42 atoms, 2×2×2 k-mesh, bands at 3 k-points): 6.2 min on 32 vCPUs (Intel Xeon).", "Our DFT code, r²SCAN single point with band energies (42 atoms, 32 k-points, bands at 4 k-points): 17 s on 16 vCPUs (AMD EPYC).", "Our DFT code, r²SCAN DFPT permittivity and Born charges with their ground state (42 atoms, 18 k-points): 22 min on 16 vCPUs (AMD EPYC).", "Our DFT code, r²SCAN DFPT Γ-point phonons with their ground state (42 atoms, 18 k-points): 5.1 h on 16 vCPUs (AMD EPYC).", "pydefect, finite-size charge corrections, 11 runs: 2 to 4 s each on 4 vCPUs (AMD EPYC), summing to 30 s.", "Its runs, timed or not, include those on the perfect crystal, and any on an element, but not those behind its hull of competing phases."]}}